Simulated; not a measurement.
{"formula": "LiCoO2", "space_group": "R-3m", "property": "the electronic and static permittivities, Born charges and optical vibrations at Γ", "method": {"name": "the dielectric response, starting from the crystal as relaxed in r²SCAN0", "program": "our DFT code", "run_in": "r²SCAN0", "as_run": ["Our DFT code calculated the response to a field and the vibrations at Γ by perturbation theory in r²SCAN0, for the relaxed crystal."], "by_quantity": ["birefringence: r²SCAN0, of the electrons alone, at long wavelengths; in size", "refractive index: r²SCAN0, of the electrons alone, at long wavelengths"], "in_general": "Perturbation theory gives the electronic permittivity and, except in most magnets, the Born charges. Where it can't take the ground state's functional, another stands in. Harmonic vibrations give the ions' part. Against measurements, r²SCAN's electronic permittivity was typically 5% off (HSE06's 2%), at worst 31% high or 66% low, and the top frequency 3%. Across 120 crystals, r²SCAN's static permittivity was typically 4% off below 20, and 21% above. Our DFT code gives the electrons' response and force constants. A repeat uses VASP. Our own scripts take slopes where runs give only forces or Berry phases, impose symmetry and sum rules, find the modes, and apply Gonze and Lee's formulas."}, "notes": ["Our DFT code calculated the response to a field and the vibrations at Γ by perturbation theory in r²SCAN0, for the relaxed crystal."], "structure": {"cell": {"a": 2.781, "c": 13.934}, "sites": [["Li", "3a", 0, 0, 0], ["Co", "3b", 0, 0, 0.5], ["O", "6c", 0, 0, 0.2393]], "relaxed_in": "r²SCAN0", "starting_structure": "a measured one from the Crystallography Open Database"}, "values": {"electronic_permittivity": 4.5, "static_permittivity": 11.3, "refractive_index": 2.121, "birefringence": 0.432, "lowest_optical_vibration_at_Γ_in_cm⁻¹": 252, "highest_vibration_at_Γ_without_the_longitudinal_shift_in_cm⁻¹": 656, "highest_vibration_at_Γ_with_the_longitudinal_shift_in_cm⁻¹": 770}, "notes_on_the_results": {"notes": ["Electronic permittivity ε∞, with the ions held: 5.08 in the plane of a and b and 3.32 along c, with a mean of 4.50. Well below the gap and above the vibrations, the mean gives a refractive index of 2.121, and the birefringence is 0.432, with the lower index for a field along c.", "Born charges in e, as means over directions: Li +1.28 (principal values +1.11, +1.11 and +1.61), Co +2.46 (principal values +1.18, +3.10 and +3.10), O −1.87 (principal values −2.11, −2.11 and −1.40).", "Static permittivity, with the ions free and the cell held: 12.7 in the plane of a and b and 8.35 along c, with a mean of 11.3. Of the 6.76 that the ions add to the mean, 2.84 comes from the vibration at 252 cm⁻¹ (kinetic energy 93% Li), 2.25 from that at 584 cm⁻¹ (66% O and 34% Co) and 1.56 from that at 430 cm⁻¹ (87% Li and 13% O). The polar vibrations' mean frequency, weighted by what each adds and taken over inverse squares, is 336 cm⁻¹.", "Optical vibrations at Γ, without the longitudinal shift, in cm⁻¹: 252* (×2), 430*, 538 (×2), 584* (×2), 652, 656*. Those marked * are infrared-active. The lowest one's kinetic energy is 93% Li, and the highest one's 55% O and 39% Co. With the field that a long polar wave brings, the highest frequency in any direction is 770 cm⁻¹, and that vibration's kinetic energy is 67% O and 27% Co."]}, "run_times": {"this_calculation": ["Our DFT code, r²SCAN0 DFPT Γ-point phonons with their ground state (4 atoms, 500 k-points): 92 s on 16 vCPUs (Intel Xeon).", "Our DFT code, r²SCAN0 single point (4 atoms, 196 k-points): 6 s on 16 vCPUs (AMD EPYC).", "Our DFT code, r²SCAN0 DFPT permittivity and Born charges with their ground state (4 atoms, 196 k-points): 31 s on 16 vCPUs (AMD EPYC).", "Together these used 34 vCPU-minutes."]}}